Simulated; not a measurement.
{"formula": "C7H5ClN4", "space_group": "P-1", "property": "effective masses", "method": {"name": "r²SCAN+rVV10 without spin–orbit coupling or phonons, as the bare bands' conductivity masses, averaged over each edge's carriers at 300 K", "program": "The DFT code and BoltzTraP2 26.3.1"}, "notes": ["A carrier's mass is the harmonic mean over directions.", "The distance to the next band is the least at one k-point, among the states within 0.1 eV of the edge.", "Values are capped at 50 mₑ. A heavier mass is only rough, and the interpolation's noise can make it far too light.", "Coordinates of k are in the reciprocal axes of the conventional cell.", "The remaining notes are on the crystal's structure and ground state.", "In a crystal of molecules, the gap in r²SCAN+rVV10 was typically 35 to 45% narrower than by G₀W₀ in our tests."], "structure": {"cell": {"a": 5.614, "b": 6.177, "c": 11.011, "alpha": 81.87, "beta": 77.72, "gamma": 86.98}, "sites": [["C", "2i", 0.0234, 0.2549, 0.4631], ["C", "2i", 0.1106, 0.2766, 0.3359], ["C", "2i", 0.1164, 0.8088, 0.1544], ["C", "2i", 0.1192, 0.2051, 0.8692], ["C", "2i", 0.1979, 0.2425, 0.5378], ["C", "2i", 0.2716, 0.2246, 0.753], ["C", "2i", 0.3633, 0.2838, 0.2952], ["H", "2i", 0.0115, 0.711, 0.7289], ["H", "2i", 0.1697, 0.7515, 0.4957], ["H", "2i", 0.1696, 0.2024, 0.9585], ["H", "2i", 0.2885, 0.8272, 0.0882], ["H", "2i", 0.4668, 0.2379, 0.7224], ["N", "2i", 0.1132, 0.7972, 0.2758], ["N", "2i", 0.1262, 0.2227, 0.6684], ["N", "2i", 0.4361, 0.2502, 0.493], ["N", "2i", 0.4799, 0.729, 0.6305], ["Cl", "2i", 0.4888, 0.3149, 0.1361]], "relaxed_in": "r²SCAN+rVV10", "starting_structure": "a measured one from the Crystallography Open Database"}, "values": {"electron_mass_mₑ": 6.4, "electron_masses_by_direction_mₑ": {"at 3° from a": 3.0, "at 6° from b": 7.8, "normal to the ab plane": "over 50"}, "electron_density_of_states_mass_mₑ": 8.6, "effective_density_of_conduction_states_at_300_K_per_cm3": 6.3e+20, "conduction_bottom_at": "zone-boundary point k = (0.5, 0, 0)", "distance_to_the_next_conduction_band_eV": 0.1, "hole_mass_mₑ": 3.6, "hole_masses_by_direction_mₑ": {"at 3° from a": 2.1, "at 4° from the normal to the ab plane": 4.2, "at 4° from b": 9.1}, "hole_density_of_states_mass_mₑ": 4.3, "effective_density_of_valence_states_at_300_K_per_cm3": 2.2e+20, "valence_top_at": "Γ", "distance_to_the_next_valence_band_eV": 0.03}, "ground_state": {"method": "r²SCAN+rVV10", "program": "dft", "energy_above_hull_meV_per_atom": 396, "magnetic_order": "none"}, "notes_on_the_results": {"notes": ["Electrons, whose edge lies at the zone-boundary point k = (0.5, 0, 0): 2.97 mₑ at 3° from a, 7.77 at 6° from b and 270 normal to the ab plane, with a harmonic mean of 6.39. Their density-of-states mass, with all bands and valleys, is 8.58 mₑ. At the edge's own wavevector, the next band lies 0.63 eV higher. Among the states within 0.1 eV of the edge, that vertical distance falls to about 0.10 eV.", "The remaining notes are on the crystal's structure and ground state.", "Its volume ends 8% smaller than in the measured structure from which it began. The calculation leaves out thermal and zero-point expansion."], "on_the_method": {"known_error": "We have no test on crystals of molecules or on bands as narrow as its electrons' and holes', whose masses depend strongly on the functional, and whose real carriers often hop as small polarons."}}, "run_times": {"this_property": ["r²SCAN+rVV10 single point with band energies, 6 runs (34 atoms, 24 k-points): from 5 s (bands at 1 k-point) to 21 s (bands at 320 k-points) on 16 vCPUs (AMD EPYC), summing to 85 s.", "BoltzTraP2, band interpolation and Boltzmann transport (34 atoms, 7 bands, 604 irreducible k-points): 7 s on 4 vCPUs (AMD EPYC).", "Together these used 23 vCPU-minutes."]}}